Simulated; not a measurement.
{"formula": "Ba12Sr3In", "space_group": "P4/mmm", "property": "orbital make-up of the electronic states", "method": {"name": "r²SCAN, with Löwdin's projections of the states", "program": "our DFT code", "known_error": "In our tests on 61 crystals, our DFT code and VASP agreed within 0.05 eV on a centre and 1 point on a share nine times in ten, but another choice of orbitals often changes a share by 10 to 60% of itself, and typically moves a centre by 0.1 eV, or by 0.3 for an early metal's d and 0.7 for a metal's p."}, "notes": ["Our DFT code projects the states on free atoms' orbitals, made orthogonal by Löwdin's method, and our own script averages over energy, so counts and shares are approximate.", "A shell's centre is the mean energy of the middle 80% of its filled states, over all its element's atoms, and its marks are the means around their 10% and 90% points. Its count includes its share of the bonds, so a formally empty shell has one too.", "Energies are from the Fermi level, and states are counted down to −17 eV. A shell may have gaps between its marks, so its centre is a mean and needn't be a level. Weight in a distant band can pull a mark far out, and the centre too.", "Densities of states are of both spins, and are converged to about 5%, except beside narrow peaks and in dips. Those at the Fermi level are averaged over about 0.1 eV, so beside a steep edge they take in its tail.", "The rest of the states lies in shells that aren't named, such as most elements' outer s, or in no orbital, as between the atoms. Most metals' empty p shells aren't projected on, so their neighbours' counts and shares take in part of that weight.", "The empty d shells of Ba and Sr are projected on for the shares, and not for the counts.", "The d shells of Ba and Sr are wide enough to take in part of the neighbours' states, so their weight at the Fermi level can be too high.", "These states are calculated without spin–orbit coupling, which would split Ba 5p and In 5p."], "caution": "The crystal's structure or ground state is in some doubt; see the notes after the results.", "values": {"filled_shells": {"Ba 5p": {"electrons_per_atom": 6.0, "centre_eV": -14.8, "lower_mark_eV": -15.1, "upper_mark_eV": -14.5}, "In 5s": {"electrons_per_atom": 1.7, "centre_eV": -4.84, "lower_mark_eV": -5.1, "upper_mark_eV": -3.6}, "In 5p": {"electrons_per_atom": 3.6, "centre_eV": -0.83, "lower_mark_eV": -1.8, "upper_mark_eV": -0.3}}, "states_at_the_fermi_level_per_eV_per_atom": 0.54, "mean_states_per_eV_per_atom_in_ranges_from_the_fermi_level": {"−1.5 to 0 eV": 1.02, "−0.3 to 0 eV": 0.41, "0 to 0.3 eV": 1.3, "0 to 1.5 eV": 1.89}, "shares_at_the_fermi_level_percent": {"Ba 5d": 71, "Sr 4d": 10, "In 5p": 7, "the rest": 11}, "states_at_the_fermi_level_per_eV_per_atom_of_its_element": {"Ba 5d": 0.51, "Sr 4d": 0.28, "In 5s": 0.015, "In 5p": 0.64}}, "structure": {"cell": {"a": 5.979, "c": 26.65}, "sites": [["Ba", "1a", 0, 0, 0], ["Ba", "1b", 0, 0, 0.5], ["Ba", "2g", 0, 0, 0.2704], ["Ba", "4i", 0, 0.5, 0.1342], ["Ba", "4i", 0, 0.5, 0.402], ["Sr", "1c", 0.5, 0.5, 0], ["Sr", "2h", 0.5, 0.5, 0.2675], ["In", "1d", 0.5, 0.5, 0.5]], "relaxed_in": "r²SCAN", "starting_structure": "a calculated one from the Alexandria database"}, "ground_state": {"method": "r²SCAN", "program": "our DFT code", "energy_above_hull_meV_per_atom": 42, "magnetic_order": "antiferromagnetic"}, "notes_on_the_results": {"notes": ["Within 1.5 eV of the Fermi level the density of states, per eV and atom and averaged over about 0.1 eV, is highest (2.48) at +0.45 eV. Within 1.5 eV of the Fermi level it is lowest (0.36) at −0.10 eV.", "The remaining notes are on the crystal's structure and ground state.", "DFT often gives a metal weak moments that the real one lacks, so this one's may not be real."]}, "run_times": {"this_property": ["Our DFT code, r²SCAN single point with density of states, 2 runs (32 atoms, 108 k-points, 363-point k-mesh for the density of states, spin-polarised): 44 to 45 min each on 16 vCPUs (AMD EPYC).", "Our DFT code, r²SCAN single point with density of states, 2 runs (32 atoms, 108 k-points, 363-point k-mesh for the density of states, spin-polarised): 16 to 27 min each on 32 vCPUs.", "Our DFT code, r²SCAN single point with density of states, with its SCF unconverged (32 atoms, 108 k-points, 363-point k-mesh for the density of states, spin-polarised): 18 min on 16 vCPUs (Intel Xeon).", "Together these used 52 vCPU-hours.", "Of these, the runs added for the analysis of the shells (methods run: r²SCAN) used 25 vCPU-hours.", "Of these, the runs added for the analysis of the Fermi level (methods run: r²SCAN) used 26 vCPU-hours.", "A calculation may also rest on runs that weren't added for it."]}}